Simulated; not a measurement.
{"formula": "FeNi3", "space_group": "Pm-3m", "property": "the elastic constants, and the bulk, shear and Young's moduli", "method": {"name": "small strains, starting from the crystal as relaxed in vdW-DF3-opt2", "program": "VASP 6.6.1", "run_in": "vdW-DF3-opt2", "as_run": ["VASP strained the relaxed crystal, in vdW-DF3-opt2."], "in_general": "The cell is strained slightly along each independent direction, its atoms are relaxed, and the elastic constants are read from the stresses, in the ground state's own method and magnetic order. The moduli are Hill's means for a dense polycrystal at 0 K. They say how a perfect crystal gives at first, and nothing of when it yields or breaks. Our DFT code, VASP or ABINIT gives the forces and stresses, and our own scripts fit the constants to them. Outside our DFT code they also relax the atoms, and they correct VASP's stress for its cutoff."}, "notes": ["VASP strained the relaxed crystal, in vdW-DF3-opt2."], "values": {"bulk_modulus_in_GPa": 210, "shear_modulus_in_GPa": 101, "Young's_modulus_in_GPa": 261}, "structure": {"cell": {"a": 3.514}, "sites": [["Fe", "1a", 0, 0, 0], ["Ni", "3c", 0, 0.5, 0.5]], "relaxed_in": "vdW-DF3-opt2", "starting_structure": "a measured one from the Crystallography Open Database"}, "notes_on_the_results": {"notes": ["Elastic constants in GPa (atoms relaxed under strains of about 2%): C₁₁ = 296, C₁₂ = 166, C₄₄ = 135.", "A polycrystal, by Hill's mean: bulk modulus 210 GPa, shear modulus 101 GPa, Young's modulus 261 GPa, Poisson's ratio 0.29."]}, "run_times": {"this_calculation": ["The learned potential PET-OMat, finite-difference Hessian to precondition DFT's relaxation, 3 runs (4 atoms): 1 s each on 4 vCPUs (AMD EPYC), summing to 3 s.", "VASP, vdW-DF3-opt2 relaxation in a fixed cell for the elastic constants, 3 runs (4 atoms, 21×21×21 k-mesh, spin-polarised, 1 step): 2.5 to 27 min each on 16 vCPUs (Intel Xeon), summing to 54 min.", "Together these used 14 vCPU-hours."]}}